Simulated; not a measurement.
{"formula": "Ba2AuInO4", "space_group": "P4/mmm", "property": "band gap under pressure", "method": {"name": "r²SCAN, from cells of slightly less and more volume with the shape and atoms relaxed, at 0 K", "program": "dft", "known_error": "In our tests of r²SCAN on nine mostly stiff crystals without moments, the gap's dE/d ln V was on average 1.0 eV from the measured one and its dE/dP 7 meV per GPa, though a soft crystal's error per GPa can be many times that."}, "notes": ["The slopes leave out spin–orbit coupling, which can change them.", "The remaining notes are on the crystal's structure and ground state.", "The gap of an oxide of Zn, Cd, In or tetravalent Sn in r²SCAN is often half the real one."], "caution": "Some of these results are doubtful; see the notes after them.", "values": {"gap_slope_with_pressure_meV_per_GPa": null, "gap_slope_with_log_volume_eV": null, "least_direct_gap_slope_with_log_volume_eV": null, "hydrostatic_bulk_modulus_GPa": 94.3}, "structure": {"cell": {"a": 4.158, "c": 8.535}, "sites": [["Ba", "2g", 0, 0, 0.2753], ["Au", "1c", 0.5, 0.5, 0], ["In", "1d", 0.5, 0.5, 0.5], ["O", "2e", 0, 0.5, 0.5], ["O", "2h", 0.5, 0.5, 0.2343]], "relaxed_in": "r²SCAN", "starting_structure": "a calculated one, made by putting other elements into a structure from the Materials Project or the Crystallography Open Database and relaxing it with the learned potential PET-OMat"}, "ground_state": {"method": "r²SCAN", "program": "dft", "energy_above_hull_meV_per_atom": 0, "band_gap_eV": 2.06, "band_gap_with_spin_orbit_eV": 2.08, "magnetic_order": "none"}, "notes_on_the_results": {"notes": ["With 2% less and more volume (steps of 0.02 in ln V), and the shape and atoms relaxed, the pressure changes by +1.97 and −1.80 GPa, which is a bulk modulus of 94.3 GPa. Each 1% of volume changes a by 0.36% and c by 0.29%.", "The r²SCAN gap changes by −77 meV when squeezed and by −50 meV when stretched. Those make no single slope. The squeezed side alone gives a dE/d ln V of 3.84 eV and the stretched side −2.49, and neither counts as a result.", "The least direct gap changes by +60 meV when squeezed and by −174 meV when stretched. Those make no single slope. The squeezed side alone gives a dE/d ln V of −3.00 eV and the stretched side −8.72, and neither counts as a result."]}, "run_times": {"this_property": ["r²SCAN relaxation in a fixed cell, 5 runs (8 atoms, 294 k-points): from 13 s (1 step) to 23 s (4 steps) on 4 vCPUs (AMD EPYC), summing to 91 s.", "r²SCAN single point with band energies, 3 runs (8 atoms, 64 k-points): from 8 s (bands at 26 k-points) to 9 s (bands at 25 k-points) on 4 vCPUs (AMD EPYC), summing to 25 s.", "Together these used 7.7 vCPU-minutes."]}}